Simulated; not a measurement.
{"formula": "La3As2Te", "space_group": "P-3m1", "property": "plasma frequency and Fermi velocity", "method": {"name": "r²SCAN+rVV10", "program": "The DFT code and BoltzTraP2 26.3.1", "known_error": "In our tests on 28 metals, its plasma frequencies missed the measured ones by 13% in the median and were mostly too high, most of all in the magnets Fe and FeSn, at 1.7 and 2.6 times the measured."}, "notes": ["BoltzTraP2 interpolated the bands from 303 irreducible k-points. The sums over the Fermi surface are at 300 K, without spin–orbit coupling. The plasma frequency is Drude's, unscreened. All electrons are taken to have one mean free path λ, which isn't calculated. Correlations that make electrons heavier are left out."], "structure": {"cell": {"a": 4.409, "c": 10.979}, "sites": [["La", "1a", 0, 0, 0], ["La", "2d", "1/3", "2/3", 0.3095], ["As", "2d", "1/3", "2/3", 0.8377], ["Te", "1b", 0, 0, 0.5]], "relaxed_in": "r²SCAN+rVV10", "starting_structure": "a calculated one from the Open Quantum Materials Database"}, "values": {"plasma_frequency_eV": 3.07, "rms_fermi_velocity_1e5_m_per_s": 6.37, "resistivity_times_mean_free_path_1e-16_ohm_m2": 33.6, "lowest_plasma_frequency_eV": 2.07, "highest_plasma_frequency_eV": 3.46, "resistivity_times_mean_free_path_along_best_axis_1e-16_ohm_m2": 26.6, "resistivity_times_mean_free_path_along_worst_axis_1e-16_ohm_m2": 71.4}, "ground_state": {"method": "r²SCAN+rVV10", "program": "dft", "energy_above_hull_meV_per_atom": 0, "magnetic_order": "none"}, "notes_on_the_results": {"notes": ["The plasma frequency is 3.46 eV in the ab plane and 2.07 along c, with a root mean square of 3.07. On their own k-mesh, these sums have 0.27 states per eV and atom at the Fermi level.", "The resistivity times λ is 26.6 × 10⁻¹⁶ Ω m² in the ab plane and 71.4 along c, with a harmonic mean of 33.6."]}, "run_times": {"this_property": ["r²SCAN+rVV10 single point with band energies (6 atoms, 243 k-points, bands at 60 k-points): 15 s on 4 vCPUs (AMD EPYC).", "r²SCAN+rVV10 single point with band energies, 4 runs (6 atoms, 243 k-points): from 12 s (bands at 119 k-points) to 15 s (bands at 303 k-points) on 16 vCPUs (AMD EPYC), summing to 55 s.", "BoltzTraP2, band interpolation and Boltzmann transport, 3 runs (6 atoms, 2 bands): from 3 s (119 irreducible k-points) to 4 s (60 irreducible k-points) on 4 vCPUs (AMD EPYC), summing to 10 s.", "Together these used 16 vCPU-minutes."]}}